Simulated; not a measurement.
{"formula": "BaLaI5", "space_group": "P2_1/m", "property": "electric field gradients and quadrupole couplings", "method": {"name": "r²SCAN+rVV10", "program": "dft", "known_error": "In our tests on 74 crystals, 83 quadrupole couplings of various elements lay typically 10% from the measured ones, and within 25% four times in five, though small ones can be far off."}, "notes": ["The gradients are for atoms at rest. Vzz is the tensor's principal value of largest size. A coupling is the size of eQVzz/h, for the isotope's tabulated quadrupole moment Q (Stone, IAEA, INDC(NDS)-0833, 2021). A site's number counts its element's sites in the structure's order.", "Spin–orbit coupling is left out, which can move the gradients at and beside I. In our tests it moved some heavy elements' by next to nothing, and Bi's in Bi₂Se₃ by over half.", "The remaining notes are on the crystal's structure and ground state.", "The gap of a halide in r²SCAN+rVV10 is typically 25 to 35% too narrow, by our tests.", "With spin–orbit coupling a gap in r²SCAN+rVV10 is usually too narrow, so it needn't be nearer the real one than the gap without."], "caution": "Some of these results are doubtful; see the notes after them.", "structure": {"cell": {"a": 8.715, "b": 4.788, "c": 14.81, "beta": 88.77}, "sites": [["Ba", "2e", 0.0552, 0.25, 0.1549], ["La", "2e", 0.5757, 0.25, 0.6516], ["I", "2e", 0.1767, 0.25, 0.9307], ["I", "2e", 0.3127, 0.25, 0.4869], ["I", "2e", 0.6519, 0.25, 0.2883], ["I", "2e", 0.6375, 0.25, 0.8612], ["I", "2e", 0.9437, 0.25, 0.6632]], "relaxed_in": "r²SCAN+rVV10", "starting_structure": "a calculated one from the Materials Project"}, "values": {"sites": {"Ba": {"Vzz_1e21_V_per_m2": 3.38, "asymmetry": 0.83, "isotope": "137Ba", "quadrupole_coupling_size_MHz": 19.3, "highest_NQR_line_MHz": 10.7}, "La": {"Vzz_1e21_V_per_m2": 4.37, "asymmetry": 0.42, "isotope": "139La", "quadrupole_coupling_size_MHz": 21.8, "highest_NQR_line_MHz": 4.58}, "I1": {"Vzz_1e21_V_per_m2": 4.8, "asymmetry": 0.79, "Vzz_axis": "at 55° to its shortest bond (to Ba)", "isotope": "127I", "quadrupole_coupling_size_MHz": 79.9, "highest_NQR_line_MHz": 21.9}, "I2": {"Vzz_1e21_V_per_m2": -13.0, "asymmetry": 0.55, "Vzz_axis": "at 70° to its shortest bond (to La)", "isotope": "127I", "quadrupole_coupling_size_MHz": 216, "highest_NQR_line_MHz": 61.6}, "I3": {"Vzz_1e21_V_per_m2": -22.0, "asymmetry": 0.15, "Vzz_axis": "at 88° to its shortest bond (to La)", "isotope": "127I", "quadrupole_coupling_size_MHz": 367, "highest_NQR_line_MHz": 109}, "I4": {"Vzz_1e21_V_per_m2": -9.85, "asymmetry": 0.8, "Vzz_axis": "at 79° to its shortest bond (to La)", "isotope": "127I", "quadrupole_coupling_size_MHz": 164, "highest_NQR_line_MHz": 44.8}, "I5": {"Vzz_1e21_V_per_m2": -10.6, "asymmetry": 0.92, "Vzz_axis": "at 81° to its shortest bond (to La)", "isotope": "127I", "quadrupole_coupling_size_MHz": 177, "highest_NQR_line_MHz": 47.4}}}, "ground_state": {"method": "r²SCAN+rVV10", "program": "dft", "energy_above_hull_meV_per_atom": 62, "magnetic_order": "none"}, "notes_on_the_results": {"notes": ["By Löwdin's projections, I2's p orbital along the axis of Vzz holds 1.81 electrons, and the two across it 1.73 each on average; I3's p orbital along the axis of Vzz holds 1.87 electrons, and the two across it 1.72 each on average; I5's p orbital along the axis of Vzz holds 1.83 electrons, and the two across it 1.76 each on average. These counts move charge from anions to cations, so they compare only between sites with like neighbours, and to about 0.03 electron. In our tests an imbalance of under 0.2 electron followed the gradient poorly.", "Where the asymmetry is near 1, Vzz's sign and axis say little.", "The remaining notes are on the crystal's structure and ground state.", "The crystal's strongest bonds, judged by their lengths, formed layers before its relaxation, and now form a three-dimensional network.", "Another structure of this formula, one from the Materials Project in space group Cc, lies 28 meV per atom below the crystal."]}, "run_times": {"this_property": ["r²SCAN+rVV10 single point with electric field gradients (14 atoms, 72 k-points): 11 s on 16 vCPUs (AMD EPYC).", "r²SCAN+rVV10 single point (14 atoms, 72 k-points): 41 s on 16 vCPUs (Intel Xeon).", "Together these used 14 vCPU-minutes."]}}